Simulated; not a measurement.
{"formula": "AlCrF6", "space_group": "Fm-3m", "property": "refractive index and optical absorption", "method": {"name": "r²SCAN+U by independent particles, moved to HSE06's gap, without excitons, local fields, phonons or spin–orbit coupling", "program": "dft", "known_error": "We have no test on magnets, and in our tests on 54 other crystals with direct gaps over 1.2 eV, it missed the refractive index measured below the gap by 3% on average."}, "notes": ["In a magnet one shift for all transitions is crude, and those within an ion's own shell, which colour many such crystals, are missing.", "The onsets share the error of HSE06's gap. In our tests on 44 magnetic insulators of 3d metals, HSE06 missed the measured gap, mostly an edge of absorption, by 0.7 eV on average, and was usually too wide.", "The remaining notes are on the crystal's structure and ground state.", "In our tests on five chlorides and bromides, the gap in r²SCAN with a U was up to 1.5 eV too narrow. We have tested no fluoride, whose gap may be several eV too narrow.", "r²SCAN+U can choose the wrong magnetic order, or give one to a crystal that really has none."], "caution": "Some of these results are doubtful; see the notes after them.", "values": {"refractive_index_at_long_wavelengths": 1.42, "electronic_permittivity": 2.03, "refractive_index_at_589_nm": 1.43, "abbe_number": 79, "onset_of_direct_absorption_at_1_per_μm_eV": 6.88, "onset_above_band_gap_eV": 1.46, "onset_of_direct_absorption_at_10_per_μm_eV": 6.93, "direct_absorption_at_589_nm_per_μm": 0, "efficiency_of_an_ideal_solar_cell_0.5_μm_thick_by_direct_absorption_percent": 0.0}, "structure": {"cell": {"a": 7.405}, "sites": [["Al", "4a", 0, 0, 0], ["Cr", "4b", 0.5, 0.5, 0.5], ["F", "24e", 0.243, 0, 0]], "relaxed_in": "r²SCAN+U (U = 1 eV on Cr)", "starting_structure": "a calculated one, made by putting other elements into a structure from the Materials Project or the Crystallography Open Database and relaxing it with the learned potential PET-OMat"}, "ground_state": {"method": "r²SCAN+U", "program": "dft", "energy_above_hull_meV_per_atom": 28, "magnetic_order": "antiferromagnetic"}, "notes_on_the_results": {"notes": ["Every transition is moved up by 1.77 eV, which makes the least direct gap 5.43 eV, as in HSE06. That is also its band gap.", "The transition across r²SCAN+U's least direct gap is forbidden or nearly so: its Kane energy 2|p|²/m is under 0.01 eV. No transition at that point up to 3.0 eV higher has a mean Kane energy of 1 eV.", "Direct absorption that is under 1 per μm, but can still matter in a thick piece, begins at the least direct gap of 5.43 eV.", "Some polarisation reaches 1 per μm at 5.97 eV, but from 6.10 to 6.88 eV none does, and only at 6.88 eV do they all. In between, the strongest absorption falls back to 0.00 per μm, at 6.62 eV.", "Up to 12 eV, the mean ε₂, smoothed by 0.1 eV, has peaks of 0.16 at 7.0 eV, 1.7 at 9.3 eV, 2.6 at 10.3 eV and 2.2 at 11.7 eV.", "A weaker band lies below the main absorption, and the onset at 1 per μm may be either's.", "The remaining notes are on the crystal's structure and ground state.", "Another structure of this formula, one from Alexandria in space group R-3, lies 22 meV per atom below the crystal."]}, "run_times": {"this_property": ["HSE06 single point (16 atoms, 32 k-points, spin-polarised): 18 s on 16 vCPUs (AMD EPYC).", "r²SCAN+U single point with independent-particle optics (16 atoms, 216 k-points, 115 bands, k·p interpolation between the k-points, spin-polarised): 2.4 min on 4 vCPUs (Intel Xeon).", "r²SCAN+U single point with independent-particle optics (16 atoms, 216 k-points, 1 k-point for the optics, 37 empty bands, spin-polarised): 41 s on 4 vCPUs (Intel Xeon).", "Together these used 17 vCPU-minutes."]}}